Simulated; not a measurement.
{"formula": "MgZn6Ga2", "space_group": "Immm", "property": "relaxed structure and formation energy", "method": {"name": "r²SCAN", "program": "dft", "known_error": "On alloys and other crystals with few anions or none in our tests, it missed measured formation enthalpies by 0.05 eV per atom and volumes by 1.5% on average. Its competing phases and elements may have used any of our builds. Put on one zero, their energies agreed within 0.13 meV per atom in nine of ten, but about one magnetic run in fifty ended in another state."}, "notes": ["A learned potential took the relaxation's first steps, and DFT finished it. No distortion of lower symmetry was looked for, except any that an order of spins or orbitals brings, so the crystal may be unstable against one.", "The hull is built from a list of measured and predicted phases of these elements, in the same method. Most of those were relaxed by a learned potential and then loosely by DFT, which in a few left the potential's cell as it was.", "The states at the Fermi level are averaged over about 0.1 eV.", "A label such as Zn1 counts that element's sites, in the structure's order.", "The formation energy is relative to hcp Mg, hcp Zn and α-Ga.", "Our list of phases has no other structure of this formula, so none was compared."], "caution": "Some of these results are doubtful; see the notes after them.", "structure": {"cell": {"a": 3.063, "b": 7.475, "c": 12.743}, "sites": [["Mg", "2a", 0, 0, 0], ["Zn", "4h", 0, 0.1731, 0.5], ["Zn", "8l", 0, 0.3274, 0.3249], ["Ga", "4j", 0.5, 0, 0.3533]], "relaxed_in": "r²SCAN", "before_relaxation": {"source": "a calculated one from the Alexandria database", "space_group": "Immm", "cell": {"a": 3.172, "b": 7.601, "c": 12.797}, "sites": [["Mg", "2a", 0, 0, 0], ["Zn", "4h", 0, 0.1745, 0.5], ["Zn", "8l", 0, 0.3275, 0.3235], ["Ga", "4j", 0.5, 0, 0.3567]]}}, "values": {"formation_energy_eV_per_atom": 0.041, "energy_above_hull_meV_per_atom": 101, "cohesive_energy_eV_per_atom": 1.76, "band_gap_eV": 0.0, "states_at_fermi_level_per_eV_per_atom": 0.3, "unenhanced_sommerfeld_coefficient_mJ_per_K2_per_mol_of_atoms": 0.7, "density_g_per_cm3": 6.33, "volume_Å3_per_atom": 16.21, "magnetic_order": "none", "dimensions_of_bonding": 3, "is_polar": false, "nearest_neighbours_Å": {"Zn–Zn": 2.51, "Zn–Ga": 2.61, "Mg–Zn": 2.88}, "neighbours": {"Mg": "12 Zn (4 at 2.88 and 8 at 3.00 Å) and 2 Mg at 3.06 Å", "Zn1": "5 Zn (2 at 2.51, 1 at 2.59 and 2 at 3.06 Å), 4 Ga at 2.74 Å and 2 Mg at 2.88 Å", "Zn2": "6 Zn (4 at 2.51 to 2.71 and 2 at 3.06 Å), 3 Ga (1 at 2.61 and 2 at 2.91 Å) and 2 Mg at 3.00 Å", "Ga": "10 Zn (2 at 2.61, 4 at 2.74 and 4 at 2.91 Å) and 2 Ga at 3.06 Å"}, "lowest_mixture_of_other_formulas": [{"formula": "Mg2Zn11", "space_group": "Pm-3", "share_of_atoms": 0.722, "formation_energy_eV_per_atom": -0.084, "structure_is_from": "the Materials Project"}, {"formula": "Ga", "share_of_atoms": 0.222}, {"formula": "Zn", "share_of_atoms": 0.056}], "energy_above_that_mixture_meV_per_atom": 101}, "notes_on_the_results": {"notes": ["In a separate calculation of its elastic constants at 0 K, a strain lowered the structure's energy, so it came out mechanically unstable. These values are for it undistorted.", "No lower state came from starting with parallel spins."]}, "run_times": {"relaxation_and_ground_state": ["The learned potential PET-MAD, first guess at the structure, which DFT may not use (9 atoms): 14 s on 4 vCPUs (AMD EPYC).", "r²SCAN single point, 5 runs (9 atoms): from 8 s (225 k-points, light settings) to 21 s (640 k-points) on 4 vCPUs (AMD EPYC), summing to 70 s.", "r²SCAN relaxation, 2 runs (9 atoms): 11 s (288 k-points, 7 steps) and 19 s (640 k-points, 6 steps) on 16 vCPUs (AMD EPYC).", "r²SCAN single point with band energies (9 atoms, 320 k-points, bands at 267 k-points): 12 s on 16 vCPUs (AMD EPYC).", "Together these used 17 vCPU-minutes."]}}